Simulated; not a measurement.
{"formula": "ZrNb(PO4)3", "space_group": "R3c", "property": "Pockels effect", "method": {"name": "r²SCAN perturbation theory for χ⁽²⁾, the Raman tensors, the Born charges and the vibrations at Γ, in a clamped cell at 0 K and at low optical frequency", "program": "The DFT code, with our own scripts for combining those by Veithen, Gonze and Ghosez's formula", "known_error": "In our tests on ten bulk crystals with gaps over 1.5 eV in r²SCAN, a main entry was typically 16% from the measured one and 0.6 to 1.3 times it, but three or four times off against films of AlN and GaN, and other entries were rougher."}, "notes": ["r is in Voigt's notation, with x along a and z along c. Symmetry gives the entries that aren't listed, and all change sign in the inverted crystal.", "Each largest value is over all polarisations of the light and directions of the field. The field's sense, which isn't given, is the one that makes r positive, and its parts' signs follow that.", "A field E changes the refractive index n by −n³rE/2.", "The remaining notes are on the crystal's structure and ground state.", "In a wide-gap oxide of Ti, V, Nb, Ta, Mo or W, the gap in r²SCAN is typically 0 to 15% below the measured edge of absorption, by our tests."], "structure": {"cell": {"a": 8.811, "c": 22.519}, "sites": [["Zr", "6a", 0, 0, -0.0022], ["Nb", "6a", 0, 0, 0.2159], ["P", "18b", 0.0584, 0.3805, 0.2749], ["O", "18b", 0.0201, 0.1954, 0.5537], ["O", "18b", 0.0463, 0.2002, 0.2653], ["O", "18b", 0.1418, 0.458, 0.6182], ["O", "18b", 0.1755, 0.4663, 0.3299]], "relaxed_in": "r²SCAN", "starting_structure": "a calculated one from the Materials Project"}, "values": {"largest_r_pm_per_V": 2.71, "largest_n3r_pm_per_V": 14.4, "largest_n3r_over_the_permittivity_along_the_field_pm_per_V": 1.41, "of_the_largest_r": {"light_polarised": "along c", "field": "along c", "electrons_part_pm_per_V": 1.07, "ions_part_pm_per_V": 1.64, "clamped_permittivity_along_the_field": 10.3, "vibrations_that_give_most": [{"frequency_cm-1": 311, "part_pm_per_V": 1.31, "kinetic_energy": "81% on O"}, {"frequency_cm-1": 919, "part_pm_per_V": 0.43, "kinetic_energy": "63% on O and 36% on P"}]}, "r_pm_per_V": {"r33": 2.71, "r22": -0.94, "r13": -0.51, "r51": 0.08}, "electrons_parts_pm_per_V": {"r33": 1.07, "r22": -0.53, "r13": -0.32, "r51": -0.33}, "ions_parts_pm_per_V": {"r33": 1.64, "r22": -0.41, "r13": -0.19, "r51": 0.41}, "refractive_indices_for_light_polarised": {"across c": 1.782, "along c": 1.746}}, "ground_state": {"method": "r²SCAN", "program": "dft", "energy_above_hull_meV_per_atom": 0, "magnetic_order": "none"}, "notes_on_the_results": {"notes": ["The electrons' response keeps r²SCAN's own gap, which is about 3.6 eV on its k-mesh, though a mesh can miss the band edges. The cell is clamped, as above its acoustic resonances, so the part that a piezoelectric strain adds is left out.", "The product n³r is largest for about the same light and field as r.", "The ratio of n³r to the clamped permittivity along the field is largest for about the same light and field as r."]}, "run_times": {"this_property": ["r²SCAN DFPT Raman tensors and χ⁽²⁾ with their ground state (34 atoms, 2×2×2 k-mesh, further k-points of its own for the field's response): 2.7 min on 16 vCPUs (Intel Xeon).", "r²SCAN DFPT Γ-point phonons, permittivity and Born charges with their ground state (34 atoms, 25 k-points, further k-points of its own for the field's response): 1.9 min on 16 vCPUs (AMD EPYC).", "Together these used 74 vCPU-minutes."]}}